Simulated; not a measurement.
{"step": "cyclo[CCHCH(O)CH2CH2CH]* → cyclo[CCCH2CH2CH(O)CH]* + H*", "face": "W(110)", "about": "Part of a network of reactions for the thermal atomic layer deposition of W on itself. The slab was cut from the crystal at rev-vdW-DF2's lattice (a = 3.172 Å), and is 6.7 Å thick, with its lowest 50% of atoms held. In rev-vdW-DF2's tests of this slab with Cl, CO and an adatom, a finer k-mesh than the energies' moved an energy of adsorption by up to 0.04 eV (2.1%), a wider cell (where the site was the same) by 0.010 eV (0.5%), and more held layers by 0.02 eV (0.8%), where the percentages are of those energies' mean size.", "method": "Plane-wave PAW DFT in our DFT code. rev-vdW-DF2 made the structures and vibrations, from starts that learned potentials proposed, and r²SCAN+rVV10, optB88-vdW and RPBE are single points on those structures. optB88-vdW is close kin to rev-vdW-DF2, so their agreement shows little, and RPBE has no dispersion, so it binds large fragments too weakly. A star marks what is adsorbed. Each fragment is alone in its cell on a clean face, where a film that grows is crowded and rough. Energies are electronic, with no zero-point energy unless they say so. The slab is W64, with its lowest 32 atoms held, in a cell of 1.14 nm² by 25 Å, with a dipole correction. Its k-mesh is 3×3 for structures and 3×3 for energies, which are extrapolated from a Gaussian smearing of 0.2 eV. Each energy had a search for lower electronic states. rev-vdW-DF2's also tested for a magnet, and the other methods have spin only where it found one. Wavenumbers are with the slab held still, so by the reduced mass the stretch of a bond to one of its atoms is too low, by up to about half where that atom is much the lighter. Reactants and products are each at their lowest found, and apart, from runs that aren't among those timed here. Atoms count as bonded within 1.22 times the sum of their covalent radii plus 0.1 Å, and hollows of different stacking aren't told apart.", "search": "The learned potential PET-MAD began 18 scans and 40 guesses with the bonds half made, and refined the lowest, which it also tried at 24 other places. Another learned potential climbed from 32 copies of the lowest tops. DFT tried 1 of the lowest paths, and a lower one may exist. Moves between sites and conformers are taken to be faster than the step. One calculator jumped between all these structures, which is the likely cause of any warning on its trajectory's energy.", "known_errors": ["Against 15 barriers of small molecules on Ru, Rh, Ir and NiAl, derived from measurements (three are those of functionals that match molecular beams, one of them RPBE), the mean absolute error was 0.41 eV (46% of the mean size) in rev-vdW-DF2, 0.50 (55%) in r²SCAN+rVV10, 0.35 (39%) in optB88-vdW and 0.16 (18%) in RPBE. On average rev-vdW-DF2 put the 7 from the gas 0.56 eV (77%) too low, the 5 splittings on the surface 0.29 eV (31%) too low and the 3 recombinations 0.28 eV (22%) too high. In rev-vdW-DF2, 29 differences between them of over 0.2 eV (0.87 on average) were 58% off, and 86% had the right sign. So rev-vdW-DF2 missed our pass mark (0.2 eV and 25%, with differences under 50% off and 85% right in sign). RPBE met it. Trends between faces are barely tested. No measured case had a halogen, a precursor or a large ligand, or was on Mo or a silicide.", "A random 162 steps were searched again on PET-MAD alone, about three times as hard and from another seed. In rev-vdW-DF2 its top was over 0.1 eV lower (about 14% of a typical barrier) in 24, and that much higher in 11. Only 10 of the lower ones were converged saddles that lead to the products, and those were at most 0.5 eV lower.", "As a test of the program alone, VASP made r²SCAN+rVV10 single points on the same structures for 1099 steps of smaller fragments without spin. Its barriers differed from our DFT code's by a mean 0.004 eV (0.6% of their mean size), and by at most 0.03."], "outcome": "The top is a saddle that was converged on DFT's forces, with a negative curvature along its mode. DFT relaxations from its two sides gave the structures before and after it. Those could stop at 0.05 eV/Å, so either may be a shelf and no true minimum.", "top_above_the_reactants_eV": {"rev-vdW-DF2": 0.32, "r²SCAN+rVV10": 0.29, "optB88-vdW": 0.38, "RPBE": 0.35, "range": "0.09 eV, 27% of their mean size (0.09 eV without RPBE)"}, "reaction_energy_eV": {"rev-vdW-DF2": -0.91, "r²SCAN+rVV10": -1.08, "optB88-vdW": -0.86, "RPBE": -0.91, "range": "0.22 eV, 23% of their mean size (0.22 eV without RPBE)", "signs": "agree"}, "rates": {"about": "By transition-state theory, at kT/h over the highest in free energy of the top and the two sides, with no tunnelling, diffusion or count of equivalent paths. Where two fragments meet, a constant is per site, and is to be multiplied by both coverages. The adsorbate's atoms vibrate harmonically on a rigid slab, with imaginary modes and those under 50 cm⁻¹ raised to that, which understates the entropy of what is loosely bound.", "°C": [200, 300, 400], "forward": {"rev-vdW-DF2_zero_point_change_to_the_top_eV": -0.13, "rev-vdW-DF2_prefactor_over_the_top_at_300_°C_per_s": "1.0e+13", "log10_rate_constant_per_s": {"rev-vdW-DF2": [11.0, 11.4, 11.7], "r²SCAN+rVV10": [11.2, 11.6, 11.9], "optB88-vdW": [10.3, 10.8, 11.2], "RPBE": [10.6, 11.1, 11.5], "range": [0.9, 0.8, 0.7], "range_without_RPBE": [0.9, 0.8, 0.7]}}, "backward": {"rev-vdW-DF2_zero_point_change_to_the_top_eV": -0.04, "rev-vdW-DF2_prefactor_over_the_top_at_300_°C_per_s": "1.4e+13", "log10_rate_constant_per_s": {"rev-vdW-DF2": [0.4, 2.7, 4.3], "r²SCAN+rVV10": [-1.1, 1.4, 3.2], "optB88-vdW": [0.2, 2.5, 4.1], "RPBE": [0.1, 2.4, 4.0], "range": [1.5, 1.3, 1.1], "range_without_RPBE": [1.5, 1.3, 1.1]}}}, "in_rev-vdW-DF2": {"apart": {"cyclo[CCHCH(O)CH2CH2CH]*": "O to 2 W; C to 1 W; C to 3 W; C to 2 W; H to 1 W", "H*": "H to 3 W", "cyclo[CCCH2CH2CH(O)CH]*": "O to 2 W; C to 1 W; C to 3 W (×2)"}, "along_the_path": {"before": {"eV_against_the_top_on_the_structures_mesh": -0.32, "parting_C7–H8_Å": 1.17, "bonded": "O to 2 W; C to 1 W; C to 3 W; C to 2 W; H to 1 W"}, "top": {"eV_against_the_top_on_the_structures_mesh": 0.0, "parting_C7–H8_Å": 1.5, "bonded": "O to 2 W; C to 1 W; C to 3 W (×2); H to 1 W"}, "after": {"eV_against_the_top_on_the_structures_mesh": -1.18, "parting_C7–H8_Å": 3.39, "bonded": "O to 2 W; C to 1 W; C to 3 W (×2); H to 3 W"}}, "at_the_top": {"bonds_to_the_slab_Å": {"O1–W(s)": [2.1, 2.14], "C4–W(s)": [2.26], "C6–W(s)": [2.13, 2.17, 2.43], "C7–W(s)": [2.24, 2.27, 2.62], "H8–W(s)": [1.89]}, "own_bonds_Å": {"O1–C2": 1.46, "C2–C4": 1.51, "C4–C6": 1.45, "C6–C7": 1.48, "C7–C9": 1.53, "C2–C12": 1.54, "C9–C12": 1.56}, "bader_charge_e": -1.96, "bader_charges_e": {"O1": -1.1, "C2": 0.44, "C4": -0.21, "C6": -0.67, "C7": -0.46, "C9": 0.05, "C12": 0.04}, "work_function_eV": {"clean": 5.02, "with_it": 4.22}, "d_band_centre_of_the_bonded_atoms_when_clean_eV": 0.0, "largest_move_of_a_slab_atom_Å": 0.13, "wavenumbers_cm-1": "965i 108 136 178 195 274 313 335 399 412 472 504 606 630 737 762 786 803 851 855 920 926 991 1021 1044 1151 1165 1190 1219 1248 1278 1287 1308 1416 1430 1439 2919 2950 2964 2986 3001 3028", "structure_Å": "O1 0.00 0.00 1.68; C2 -0.23 -0.92 2.79; H3 0.73 -1.01 3.34; C4 -0.71 -2.24 2.23; H5 -0.65 -3.10 2.90; C6 -1.92 -2.01 1.47; C7 -2.80 -0.84 1.70; H8 -4.16 -1.41 1.45; C9 -2.77 -0.41 3.16; H10 -3.31 0.54 3.28; H11 -3.30 -1.17 3.76; C12 -1.30 -0.26 3.68; H13 -1.04 0.80 3.79; H14 -1.23 -0.71 4.69; W(s) -1.44 -0.06 0.10; W(s) 1.35 -0.16 0.07; W(s) -0.48 -2.79 0.05; W(s) -3.28 -2.81 0.04; W(s) -4.20 -0.12 0.07"}}, "run_times": ["a search for a fragment's poses with the learned potential PET-MAD (78 atoms): 422 s on 16 vCPUs (AMD EPYC).", "a search for a step's saddles with the learned potential PET-MAD (78 atoms): 534 s on 16 vCPUs (Intel Xeon).", "rev-vdW-DF2 search for a saddle and its ends in our DFT code, with the learned potential PET-MAD choosing the steps (78 atoms): 4,540 s on 16 vCPUs (Intel Xeon).", "rev-vdW-DF2 relaxation of a slab in our DFT code (64 atoms): 78 s on 16 vCPUs (Intel Xeon).", "rev-vdW-DF2 single point on a slab in our DFT code, with a search for lower electronic states, 3 runs (64 to 78 atoms): 122 to 433 s each on 16 vCPUs (AMD EPYC, Intel Xeon).", "r²SCAN+rVV10 single point on a slab in our DFT code, with a search for lower electronic states, 2 runs (64 to 78 atoms): 151 to 333 s each on 16 vCPUs (AMD EPYC, Intel Xeon).", "optB88-vdW single point on a slab in our DFT code, with a search for lower electronic states, 2 runs (64 to 78 atoms): 45 to 77 s each on 16 vCPUs (AMD EPYC).", "RPBE single point on a slab in our DFT code, with a search for lower electronic states, 2 runs (64 to 78 atoms): 29 to 170 s each on 16 vCPUs (AMD EPYC, Intel Xeon).", "searches for saddles and their ends with a learned potential, and not DFT (78 atoms): 18 s on one shared H100.", "rev-vdW-DF2 force constants of an adsorbate by finite differences in our DFT code, 3 runs (78 atoms): 894 to 1,790 s each on 16 vCPUs (AMD EPYC, Intel Xeon)."]}